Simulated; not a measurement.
{"formula": "Y8NiPd2", "space_group": "C2/m", "property": "relaxed structure and formation energy", "method": {"name": "r²SCAN", "program": "dft", "known_error": "On magnetic metals in our tests, it missed measured formation enthalpies by 0.08 eV per atom and volumes by 2% on average. Its competing phases and elements may have used any of our builds. Put on one zero, their energies agreed within 0.13 meV per atom in nine of ten, but about one magnetic run in fifty ended in another state."}, "notes": ["A learned potential took the relaxation's first steps, and DFT finished it. No distortion of lower symmetry was looked for, except any that an order of spins or orbitals brings, so the crystal may be unstable against one.", "The hull is built from a list of measured and predicted phases of these elements, in the same method. Most of those were relaxed by a learned potential and then loosely by DFT, which in a few left the potential's cell as it was.", "In our tests the cohesive energies of 22 transition metals missed by 0.4 eV per atom on average, and a compound carries its elements' errors in proportion.", "The states at the Fermi level are averaged over about 0.1 eV.", "A label such as Y1 counts that element's sites, in the structure's order.", "The formation energy is relative to hcp Y (ferromagnetic in r²SCAN, unlike the real metal; the moments lower that metal by about 40 meV per Y atom), ferromagnetic fcc Ni and fcc Pd (ferromagnetic in r²SCAN, unlike the real metal; the moments lower that metal by about 10 meV per Pd atom).", "Our list of phases has no other structure of this formula, so none was compared.", "r²SCAN can give a metal moments that are too large, or that the real one lacks, and can choose the wrong order."], "caution": "Some of these results are doubtful; see the notes after them.", "values": {"formation_energy_eV_per_atom": -0.354, "energy_above_hull_meV_per_atom": 68, "cohesive_energy_eV_per_atom": 4.52, "band_gap_eV": 0.0, "states_at_fermi_level_per_eV_per_atom": 0.89, "unenhanced_sommerfeld_coefficient_mJ_per_K2_per_mol_of_atoms": 2.1, "density_g_per_cm3": 5.68, "volume_Å3_per_atom": 26.13, "magnetic_order": "antiferromagnetic", "kind_of_order_is_decided_in_this_method": false, "net_moment_μB_per_formula_unit": 0.0, "dimensions_of_bonding": 3, "is_polar": false, "nearest_neighbours_Å": {"Y–Pd": 2.79, "Y–Ni": 2.89}, "neighbours": {"Y1": "1 Ni at 2.97 Å, 2 Pd at 3.38 Å and 10 Y at 3.38 to 3.76 Å", "Y2": "3 Pd (1 at 2.79 and 2 at 3.15 Å), 1 Ni at 2.89 Å and 7 Y at 3.40 to 3.71 Å", "Y3": "3 Pd (1 at 2.79 and 2 at 3.23 Å) and 8 Y at 3.40 to 3.60 Å", "Y4": "1 Pd at 2.85 Å, 2 Ni at 3.05 Å and 8 Y at 3.33 to 3.76 Å", "Ni": "8 Y (2 at 2.89, 2 at 2.97 and 4 at 3.05 Å) [cube]", "Pd": "9 Y at 2.79 to 3.38 Å"}, "lowest_mixture_of_other_formulas": [{"formula": "Y3Pd", "space_group": "Pnma", "share_of_atoms": 0.727, "formation_energy_eV_per_atom": -0.481, "structure_is_from": "the Materials Project"}, {"formula": "Y3Ni", "space_group": "Pnma", "share_of_atoms": 0.182, "formation_energy_eV_per_atom": -0.206, "structure_is_from": "the Materials Project"}, {"formula": "YNi", "space_group": "Pnma", "share_of_atoms": 0.091, "formation_energy_eV_per_atom": -0.374, "structure_is_from": "the Materials Project"}], "energy_above_that_mixture_meV_per_atom": 68}, "structure": {"cell": {"a": 17.322, "b": 5.121, "c": 6.722, "beta": 105.38}, "sites": [["Y", "4i", 0.0893, 0, 0.4434], ["Y", "4i", 0.1642, 0, 0.9749], ["Y", "4i", 0.2974, 0, 0.6796], ["Y", "4i", 0.4666, 0, 0.2105], ["Ni", "2a", 0, 0, 0], ["Pd", "4i", 0.3107, 0, 0.2748]], "relaxed_in": "r²SCAN", "before_relaxation": {"source": "a calculated one from the Alexandria database", "space_group": "C2/m", "cell": {"a": 17.391, "b": 5.091, "c": 6.744, "beta": 104.48}, "sites": [["Y", "4i", 0.0892, 0, 0.4439], ["Y", "4i", 0.1629, 0, 0.9757], ["Y", "4i", 0.2957, 0, 0.6764], ["Y", "4i", 0.4677, 0, 0.2129], ["Ni", "2a", 0, 0, 0], ["Pd", "4i", 0.31, 0, 0.2687]]}}, "notes_on_the_results": {"notes": ["The magnetic order is undecided, since the lowest states are too close to rank with confidence."]}, "run_times": {"relaxation_and_ground_state": ["The learned potential PET-OMat, first guess at the structure, which DFT may not use (11 atoms): 10 s on 4 vCPUs (Intel Xeon).", "r²SCAN single point, 2 runs (11 atoms): 17 s (120 k-points, light settings) and 33 s (36 k-points, spin-polarised) on 4 vCPUs (Intel Xeon).", "r²SCAN single point, 14 runs (spin-polarised): from 10 s (11 atoms, 160 k-points, light settings) to 1.9 min (22 atoms, 80 k-points, light settings) on 16 vCPUs, summing to 11 min.", "r²SCAN relaxation, 2 runs (spin-polarised): 47 s (11 atoms, 144 k-points, 7 steps) and 56 s (22 atoms, 72 k-points, 5 steps) on 16 vCPUs.", "r²SCAN single point with band energies (22 atoms, 192 k-points, bands at 128 k-points, spin-polarised): 2.9 min on 16 vCPUs (Intel Xeon).", "Together these used 4.2 vCPU-hours."]}}